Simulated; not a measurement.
{"formula": "MgBeO2", "space_group": "Pna2_1", "property": "infrared spectrum", "method": {"name": "r²SCAN, from the harmonic vibrations at Γ and the Born charges", "program": "dft", "known_error": "In our tests of r²SCAN on 200 measured infrared and Raman lines of 41 crystals, half of the frequencies were within 1.6% and nine in ten within 7%, soft ones worst, but no intensity was compared with a measurement."}, "notes": ["By symmetry, the optical modes are 12A2, seen in Raman spectra alone; and 11A1 + 11B1 + 11B2, seen in both Raman and infrared spectra.", "Only a few kinds of bond are examined in naming a mode's motion, so it may also stretch others.", "The lines are at their harmonic, transverse frequencies. Stability away from Γ wasn't calculated. Intensities are areas, averaged over directions and for a mole of the formula as it's written. A relative one has the largest as 100, and is null where symmetry forbids the line. Brackets give the direction of the field that is absorbed. Only the main shares of the kinetic energy are given.", "The remaining notes are on the crystal's structure and ground state.", "The gap in r²SCAN is typically 20 to 30% too narrow, by our tests."], "caution": "Some of these results are doubtful; see the notes after them.", "structure": {"cell": {"a": 5.135, "b": 6.017, "c": 4.679}, "sites": [["Mg", "4a", 0.099, 0.1213, 0], ["Be", "4a", 0.0703, 0.6247, 0.0152], ["O", "4a", 0.0468, 0.5982, 0.3634], ["O", "4a", 0.1083, 0.1504, 0.4261]], "relaxed_in": "r²SCAN", "starting_structure": "a calculated one from the Alexandria database"}, "values": {"infrared_active_lines": 33, "strongest_line_cm-1": 719, "its_intensity_km_per_mol": 446, "total_intensity_km_per_mol": 2797, "highest_polar_longitudinal_frequency_cm-1": 957, "lines": [{"frequency_cm-1": 197, "symmetry": "B1 (∥ a)", "relative_intensity": 0, "raman_active": true, "kinetic_energy": "Mg 47%, O 46%"}, {"frequency_cm-1": 207, "symmetry": "A1 (∥ c)", "relative_intensity": 0, "raman_active": true, "kinetic_energy": "Mg 65%, O 34%"}, {"frequency_cm-1": 212, "symmetry": "A2", "relative_intensity": null, "raman_active": true, "kinetic_energy": "Mg 47%, O 45%"}, {"frequency_cm-1": 236, "symmetry": "A2", "relative_intensity": null, "raman_active": true, "kinetic_energy": "Mg 85%"}, {"frequency_cm-1": 290, "symmetry": "A1 (∥ c)", "relative_intensity": 0, "raman_active": true, "kinetic_energy": "O 48%, Mg 46%"}, {"frequency_cm-1": 299, "symmetry": "B2 (∥ b)", "relative_intensity": 2, "raman_active": true, "kinetic_energy": "Mg 47%, O 43%"}, {"frequency_cm-1": 304, "symmetry": "B1 (∥ a)", "relative_intensity": 0, "raman_active": true, "kinetic_energy": "Mg 65%, O 26%"}, {"frequency_cm-1": 336, "symmetry": "B2 (∥ b)", "relative_intensity": 0, "raman_active": true, "kinetic_energy": "Mg 93%"}, {"frequency_cm-1": 338, "symmetry": "A2", "relative_intensity": null, "raman_active": true, "kinetic_energy": "O 55%, Mg 37%"}, {"frequency_cm-1": 370, "symmetry": "A1 (∥ c)", "relative_intensity": 64, "raman_active": true, "kinetic_energy": "Mg 60%, O 34%"}, {"frequency_cm-1": 394, "symmetry": "A1 (∥ c)", "relative_intensity": 0, "raman_active": true, "kinetic_energy": "O 60%, Mg 24%, Be 16%"}, {"frequency_cm-1": 403, "symmetry": "B1 (∥ a)", "relative_intensity": 19, "raman_active": true, "kinetic_energy": "O 57%, Mg 31%"}, {"frequency_cm-1": 415, "symmetry": "A2", "relative_intensity": null, "raman_active": true, "kinetic_energy": "O 58%, Mg 24%, Be 18%"}, {"frequency_cm-1": 431, "symmetry": "A2", "relative_intensity": null, "raman_active": true, "kinetic_energy": "O 69%, Mg 20%"}, {"frequency_cm-1": 443, "symmetry": "B1 (∥ a)", "relative_intensity": 25, "raman_active": true, "kinetic_energy": "O 64%, Mg 25%"}, {"frequency_cm-1": 445, "symmetry": "B2 (∥ b)", "relative_intensity": 32, "raman_active": true, "kinetic_energy": "O 56%, Mg 41%"}, {"frequency_cm-1": 464, "symmetry": "B2 (∥ b)", "relative_intensity": 18, "raman_active": true, "kinetic_energy": "O 74%, Mg 20%"}, {"frequency_cm-1": 468, "symmetry": "A2", "relative_intensity": null, "raman_active": true, "kinetic_energy": "O 60%, Mg 38%"}, {"frequency_cm-1": 502, "symmetry": "B1 (∥ a)", "relative_intensity": 0, "raman_active": true, "kinetic_energy": "O 56%, Mg 31%"}, {"frequency_cm-1": 521, "symmetry": "A1 (∥ c)", "relative_intensity": 0, "raman_active": true, "kinetic_energy": "O 75%, Mg 23%"}, {"frequency_cm-1": 532, "symmetry": "B1 (∥ a)", "relative_intensity": 2, "raman_active": true, "kinetic_energy": "O 57%, Mg 40%"}, {"frequency_cm-1": 536, "symmetry": "A1 (∥ c)", "relative_intensity": 0, "raman_active": true, "kinetic_energy": "O 86%"}, {"frequency_cm-1": 550, "symmetry": "B2 (∥ b)", "relative_intensity": 0, "raman_active": true, "kinetic_energy": "O 69%, Be 28%", "motion": "stretches Be–O"}, {"frequency_cm-1": 552, "symmetry": "B2 (∥ b)", "relative_intensity": 6, "raman_active": true, "kinetic_energy": "O 60%, Mg 36%"}, {"frequency_cm-1": 557, "symmetry": "A1 (∥ c)", "relative_intensity": 1, "raman_active": true, "kinetic_energy": "Be 54%, O 38%", "motion": "stretches Be–O"}, {"frequency_cm-1": 560, "symmetry": "B1 (∥ a)", "relative_intensity": 62, "raman_active": true, "kinetic_energy": "Be 61%, O 32%", "motion": "stretches Be–O"}, {"frequency_cm-1": 568, "symmetry": "A2", "relative_intensity": null, "raman_active": true, "kinetic_energy": "O 91%"}, {"frequency_cm-1": 576, "symmetry": "A2", "relative_intensity": null, "raman_active": true, "kinetic_energy": "O 73%, Mg 17%"}, {"frequency_cm-1": 583, "symmetry": "A1 (∥ c)", "relative_intensity": 2, "raman_active": true, "kinetic_energy": "O 59%, Mg 24%, Be 17%"}, {"frequency_cm-1": 593, "symmetry": "B2 (∥ b)", "relative_intensity": 1, "raman_active": true, "kinetic_energy": "O 79%, Mg 16%"}, {"frequency_cm-1": 596, "symmetry": "A1 (∥ c)", "relative_intensity": 16, "raman_active": true, "kinetic_energy": "O 82%"}, {"frequency_cm-1": 615, "symmetry": "A2", "relative_intensity": null, "raman_active": true, "kinetic_energy": "O 63%, Be 24%"}, {"frequency_cm-1": 621, "symmetry": "B2 (∥ b)", "relative_intensity": 27, "raman_active": true, "kinetic_energy": "O 64%, Be 32%"}, {"frequency_cm-1": 625, "symmetry": "B1 (∥ a)", "relative_intensity": 85, "raman_active": true, "kinetic_energy": "O 73%, Be 20%"}, {"frequency_cm-1": 658, "symmetry": "B1 (∥ a)", "relative_intensity": 7, "raman_active": true, "kinetic_energy": "O 92%"}, {"frequency_cm-1": 689, "symmetry": "B2 (∥ b)", "relative_intensity": 28, "raman_active": true, "kinetic_energy": "Be 52%, O 48%", "motion": "stretches Be–O"}, {"frequency_cm-1": 693, "symmetry": "A2", "relative_intensity": null, "raman_active": true, "kinetic_energy": "Be 80%", "motion": "stretches Be–O"}, {"frequency_cm-1": 705, "symmetry": "A1 (∥ c)", "relative_intensity": 30, "raman_active": true, "kinetic_energy": "Be 92%", "motion": "stretches Be–O"}, {"frequency_cm-1": 719, "symmetry": "A1 (∥ c)", "relative_intensity": 100, "raman_active": true, "kinetic_energy": "Be 71%, O 29%", "motion": "stretches Be–O"}, {"frequency_cm-1": 720, "symmetry": "A2", "relative_intensity": null, "raman_active": true, "kinetic_energy": "Be 72%, O 27%", "motion": "stretches Be–O"}, {"frequency_cm-1": 728, "symmetry": "B2 (∥ b)", "relative_intensity": 49, "raman_active": true, "kinetic_energy": "Be 69%, O 30%", "motion": "stretches Be–O"}, {"frequency_cm-1": 761, "symmetry": "B1 (∥ a)", "relative_intensity": 1, "raman_active": true, "kinetic_energy": "Be 79%, O 17%", "motion": "stretches Be–O"}, {"frequency_cm-1": 777, "symmetry": "A2", "relative_intensity": null, "raman_active": true, "kinetic_energy": "Be 64%, O 30%", "motion": "stretches Be–O"}, {"frequency_cm-1": 786, "symmetry": "B2 (∥ b)", "relative_intensity": 40, "raman_active": true, "kinetic_energy": "Be 76%, O 22%", "motion": "stretches Be–O"}, {"frequency_cm-1": 854, "symmetry": "B1 (∥ a)", "relative_intensity": 8, "raman_active": true, "kinetic_energy": "Be 68%, O 30%", "motion": "stretches Be–O"}]}, "ground_state": {"method": "r²SCAN", "program": "dft", "energy_above_hull_meV_per_atom": 103, "magnetic_order": "none"}, "notes_on_the_results": {"notes": ["The second strongest line, at 625 cm⁻¹, is 85% as strong as the strongest, so a small error could make them change places.", "The Born charges, as means over directions and each element's atoms, are 1.94 for Mg, 1.79 for Be and −1.87 for O."]}, "run_times": {"this_property": ["r²SCAN DFPT Γ-point phonons, permittivity and Born charges with their ground state (16 atoms, 72 k-points, further k-points of its own for the field's response): 23 s on 16 vCPUs (AMD EPYC)."]}}